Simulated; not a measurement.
{"film": "amorphous In–Ga oxide (In:Ga = 1:2)", "defect": "none", "method": "Plane-wave PAW DFT in VASP 6.6.1, with the potentials In_d, Ga_d_GW, Zn, O and H, at 450 eV, in a periodic amorphous cell of about 72 metal atoms, made self-consistent at the one k-point (¼, ¼, ¼). Each run begins with a rough one in PBEsol, which in a charged cell gives a BRMIX warning, as it starts from neutral atoms. Every run is a single point at a structure that r²SCAN relaxed in our DFT code, in a cell that a learned potential had quenched. r²SCAN and LAK are meta-GGAs, and HSE06 is a screened hybrid. A shift is a core electron's binding energy, as XPS sees it, less its element's mean in the perfect cell. An initial-state shift has no hole, and is that of the depth of r²SCAN's 1s level, for the metals too. A shift with the hole comes from the cost in total energy of taking an electron from one atom's O 1s, In 3d, Ga 2p or Zn 2p shell and out of the cell, while the valence electrons relax, without spin, and the atoms and the other core electrons are held. That cost less the 1s level's depth is set against its mean over eight O, or two atoms of that metal, drawn at random from the perfect cell, and the difference is added to the initial-state shift. So a cell's drawn atoms of one element have the same mean shift in every method, and the methods' agreement on the metals is partly by construction. The crystals were relaxed in r²SCAN in VASP, and then run likewise. In, Ga and Zn count as bonded to O within 2.65, 2.35 and 2.5 Å, and to H within 2.45, 2.2 and 2.25, and H to O within 1.3.", "film's_making": "The film is modelled by 8 cubic, periodic and stoichiometric cells of 180 atoms, with no surface and no hydrogen of their own. A learned potential cooled each from a melt, at 10 K/ps from 1,900 to 700 K, at no pressure. r²SCAN relaxed the cells to zero pressure, though a cube keeps a shear stress of about 1 GPa, and aged them: it put a vacancy (neutral, and +2) or a proton at each O, or a hydride beside each metal atom, relaxed, undid that and relaxed again, and kept any form that was over 0.04 eV lower with no O–O or metal–metal bond. A wider search can still find lower ones. A sputtered or ALD film isn't made so, and its structure may differ.", "known_errors": "An initial-state shift can have the wrong sign beside a defect: in our first 450 or so defects, r²SCAN's hole added 0.4 to 1.0 eV at a hydroxyl, and took 0.3 to 1.0 eV from a metal with trapped electrons, 0.2 ± 0.1 from a hydride's metal and 0.1 ± 0.2 from an O beside a vacancy. Beside a charged defect that was alone, with no free carriers, the shifts would be roughly 0.2 eV higher for each positive charge and lower for each negative one, which can be 100% of them, and that isn't added. The few drawn atoms leave the zero of the shifts with a hole unsure by about 0.04 eV, or 8% of a shift of 0.5 eV. In five defects' cells, a cutoff of 600 eV or four k-points moved r²SCAN's shifts by at most 0.01 eV, or 2% of their mean size. Between gases, such shifts were within about 5% of those of PySCF with all electrons, though each metal had only two or three gases. No larger cell was tried, and no second code has repeated a film.", "lab_check": "Against hydroxyls' measured O 1s shifts in eight crystalline hydroxides and oxyhydroxides, r²SCAN's were 14% (0.16 eV) off on average, mostly too small, which passes our bar of 25%. LAK's and HSE06's were 12% off. In amorphous InGaZnO₄, ZnGa₂O₄ and ZnAl₂O₄, seven separations of O 1s from a metal's line, less the same in that metal's own oxide, were 92% (0.23 eV) off in r²SCAN, which misses that bar, though the sources themselves scatter by 0.1 to 0.3 eV. The shifts of metal–metal bonds in GaSe and InSe had the right sign and were 33% too small, but are too few for a test. No shift at a vacancy or a hydride was checked.", "summary_of": "XPS shifts", "density_g/cm³": 5.82, "cells": 8, "the Ga 2p shift of an atom drawn at random, with the hole, in eV": {"values": 16, "mean": {"r²SCAN": -0.12, "LAK": -0.12, "HSE06": -0.12}, "standard_deviation": {"r²SCAN": 0.25, "LAK": 0.25, "HSE06": 0.25}, "least": {"r²SCAN": -0.53, "LAK": -0.53, "HSE06": -0.54}, "most": {"r²SCAN": 0.31, "LAK": 0.33, "HSE06": 0.33}, "mean_by_the_atom's_neighbours,_or_for_a_hydroxyl's_H_by_its_O's": {"4 O (7 values)": {"r²SCAN": -0.16, "LAK": -0.17, "HSE06": -0.16}, "5 O (8 values)": {"r²SCAN": -0.09, "LAK": -0.08, "HSE06": -0.09}}}, "the In 3d shift of an atom drawn at random, with the hole, in eV": {"values": 16, "mean": {"r²SCAN": 0.04, "LAK": 0.04, "HSE06": 0.04}, "standard_deviation": {"r²SCAN": 0.26, "LAK": 0.27, "HSE06": 0.27}, "least": {"r²SCAN": -0.39, "LAK": -0.41, "HSE06": -0.39}, "most": {"r²SCAN": 0.47, "LAK": 0.51, "HSE06": 0.48}, "mean_by_the_atom's_neighbours,_or_for_a_hydroxyl's_H_by_its_O's": {"5 O (6 values)": {"r²SCAN": 0.14, "LAK": 0.15, "HSE06": 0.15}, "6 O (9 values)": {"r²SCAN": 0.0, "LAK": -0.01, "HSE06": -0.01}}}, "the O 1s shift of an atom drawn at random, with the hole, in eV": {"values": 64, "mean": {"r²SCAN": -0.02, "LAK": -0.02, "HSE06": -0.02}, "standard_deviation": {"r²SCAN": 0.44, "LAK": 0.45, "HSE06": 0.45}, "least": {"r²SCAN": -0.87, "LAK": -0.88, "HSE06": -0.89}, "most": {"r²SCAN": 1.11, "LAK": 1.14, "HSE06": 1.14}, "mean_by_the_atom's_neighbours,_or_for_a_hydroxyl's_H_by_its_O's": {"Ga3 (12 values)": {"r²SCAN": 0.33, "LAK": 0.33, "HSE06": 0.33}, "In2Ga (16 values)": {"r²SCAN": -0.23, "LAK": -0.22, "HSE06": -0.22}, "In2Ga2 (8 values)": {"r²SCAN": 0.03, "LAK": 0.02, "HSE06": 0.03}, "In3Ga (4 values)": {"r²SCAN": -0.14, "LAK": -0.17, "HSE06": -0.15}, "InGa2 (21 values)": {"r²SCAN": -0.06, "LAK": -0.06, "HSE06": -0.06}}}, "the binding energy of O 1s less Ga 2p's, less the same in crystalline β-Ga₂O₃, in eV": {"values": 8, "mean": {"r²SCAN": -0.24, "LAK": -0.22, "HSE06": -0.23}, "standard_deviation": {"r²SCAN": 0.08, "LAK": 0.09, "HSE06": 0.08}, "least": {"r²SCAN": -0.31, "LAK": -0.31, "HSE06": -0.31}, "most": {"r²SCAN": -0.13, "LAK": -0.07, "HSE06": -0.11}}, "the binding energy of O 1s less In 3d's, less the same in crystalline In₂O₃, in eV": {"values": 8, "mean": {"r²SCAN": 0.2, "LAK": 0.21, "HSE06": 0.19}, "standard_deviation": {"r²SCAN": 0.09, "LAK": 0.08, "HSE06": 0.09}, "least": {"r²SCAN": 0.08, "LAK": 0.1, "HSE06": 0.06}, "most": {"r²SCAN": 0.31, "LAK": 0.33, "HSE06": 0.31}}}